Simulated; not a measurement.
{"material": "amorphous Hf₇₁Al₁₉Zr₁₀ oxynitride with 22% N", "family": "amorphous high-κ oxides", "design": {"base": "Hf", "second": "Al", "second_percent": 19, "third": "Zr", "third_percent": 10, "fourth": null, "fourth_percent": 0, "nitrogen": 22}, "nominal_atomic_percent": {"Al": 7.0, "Hf": 26.14, "N": 13.9, "O": 49.28, "Zr": 3.68}, "method": "One cell of this glass, which learned potentials quenched from the melt and DFT then relaxed. One cell's values scatter about the glass's. Springs kept the hot anions from pairing. So fast a quench leaves more disorder than a real glass has, and the composition may really crystallise or unmix. VASP then calculated the cells in r²SCAN+rVV10 at one k-point, without spin. A cell counts as relaxed if no force is over 0.15 eV/Å. A learned potential proposes how the ions follow a strain or a field, and directions in which it slides are pinned. That can leave one cell's modulus a fifth too high. The moduli are Voigt's averages, an upper bound. Neighbours are counted within 1.32 times the cation's usual distance to its three nearest anions, and their means are over the cations. The mean bond length averages each kind of bond's median. The formation energy is from the elements' crystals and molecules, whose runs had their own cutoff and k-meshes, with no correction. The electrons' responses are plain r²SCAN's. The spectrum is of independent electrons on a finer mesh, with the empty bands raised by HSE06's shift. Tauc's line is fitted where α is 30,000 to 200,000 per cm, and no gap is given where it ends well below the cells' lowest transitions. The index is at 633 nm, from ε∞ in a finite field, with that spectrum's dispersion.", "check_against_measurements": {"summary": "Against measurements on dense films and bulk glasses of oxides and oxynitrides, this method's mean error, and its root-mean-square error in a change, were: density 1% low and 5% (45 cases); Young's modulus 18% low and 21% (29 cases); index 1% high and 3% (34 cases); dielectric constant κ 3% low and 37% (76 cases); Tauc gap 13% low and 23% (31 cases, and 1 with no value). Over amorphous materials of all sorts, they were 1% high and 2% for 50 bond lengths, and 1% high and 13% for 53 coordination numbers. No formation energy or thermal conductivity was compared.", "properties": {"density": {"bar": "met", "least_change_taken_as_resolved": "12%"}, "Young's modulus": {"bar": "missed, with an error in a change of 21% (23% among films), against a bar of 11% and 64% for predicting no change", "least_change_taken_as_resolved": "26%"}, "refractive index": {"bar": "missed, with an error in a change of 4.1% among films, against a bar of 3.5% and 19% for predicting no change", "least_change_taken_as_resolved": "7%"}, "dielectric constant κ": {"bar": "missed, with an error in a change of 37% (45% among films), against a bar of 15% and 90% for predicting no change", "least_change_taken_as_resolved": "57%"}, "Tauc gap": {"bar": "missed, with an error in a change of 23%, against a bar of 9% and 39% for predicting no change", "least_change_taken_as_resolved": "26%"}, "mean bond length": {"bar": "missed, with an error in a change of 2.7% among films, against a bar of 2% and 22% for predicting no change", "least_change_taken_as_resolved": "4%"}, "mean coordination number": {"bar": "missed, with an error in a change of 13% (15% among films), against a bar of 10% and 69% for predicting no change", "least_change_taken_as_resolved": "17%"}}}, "atoms_in_the_cell": {"Al": 8, "Hf": 27, "N": 14, "O": 51, "Zr": 3}, "density_g_per_cm3": 8.519, "youngs_modulus_gpa": 162.59, "mean_coordination": 5.947, "mean_bond_length_angstrom": 2.087, "formation_energy_ev_per_atom": -3.154, "bulk_modulus_gpa": 147.621, "shear_modulus_gpa": 61.754, "failures": [], "structure_from_the_learned_potential": {"cubic_cell_side_angstrom": 10.776, "positions_angstrom": {"Al": [[4.93, 3.878, 7.223], [3.711, 1.039, 8.295], [5.699, 7.604, 6.221], [10.406, 6.308, 1.078], [5.386, 6.559, 0.66], [7.416, 0.897, 10.308], [7.925, 8.553, 0.161], [7.336, 5.395, 6.261]], "Hf": [[9.016, 10.395, 2.455], [7.049, 2.397, 2.601], [2.705, 5.76, 5.311], [9.455, 2.628, 5.25], [10.586, 3.008, 1.762], [5.217, 8.874, 9.347], [3.135, 6.346, 8.647], [1.452, 0.244, 2.346], [10.284, 5.607, 4.42], [0.083, 0.366, 7.006], [2.339, 5.471, 2.127], [9.259, 8.287, 6.701], [5.623, 10.49, 1.341], [2.493, 9.186, 7.265], [7.279, 0.137, 5.318], [7.824, 6.073, 9.111], [8.109, 2.792, 8.15], [5.589, 5.166, 3.824], [0.92, 8.463, 4.503], [0.107, 8.31, 9.854], [5.183, 3.423, 10.582], [7.791, 5.239, 1.684], [2.246, 3.514, 9.792], [6.701, 8.193, 3.57], [0.074, 4.307, 7.665], [10.609, 0.65, 10.431], [2.437, 2.279, 6.083]], "N": [[0.529, 9.227, 6.414], [7.385, 7.075, 7.294], [9.904, 7.447, 5.033], [10.351, 0.987, 1.67], [2.164, 0.559, 7.298], [5.56, 3.774, 2.185], [4.158, 4.531, 8.95], [8.917, 6.768, 0.088], [1.059, 7.363, 0.746], [6.737, 10.018, 10.177], [5.826, 9.323, 5.331], [6.337, 6.531, 2.292], [9.964, 2.447, 7.277], [1.407, 6.407, 3.77]], "O": [[0.635, 4.795, 1.15], [8.76, 10.292, 6.641], [4.225, 9.669, 0.127], [4.493, 6.663, 5.027], [4.283, 10.174, 8.145], [6.576, 2.285, 9.558], [1.462, 10.243, 0.503], [7.551, 4.2, 3.58], [8.544, 1.283, 3.906], [6.834, 4.435, 7.901], [5.885, 4.415, 5.721], [0.03, 10.165, 8.875], [5.326, 1.709, 1.056], [3.442, 4.48, 3.573], [2.049, 8.283, 9.112], [8.908, 1.351, 9.549], [3.585, 1.963, 9.782], [9.514, 9.521, 0.3], [3.373, 4.161, 6.259], [1.76, 2.325, 2.388], [6.441, 5.098, 10.71], [6.57, 7.495, 10.24], [2.904, 9.092, 5.297], [3.434, 1.48, 4.508], [3.78, 6.717, 1.742], [9.884, 7.373, 8.396], [3.617, 0.417, 2.263], [3.283, 3.916, 0.835], [5.967, 0.853, 3.625], [1.653, 3.063, 7.92], [4.604, 7.664, 7.679], [9.475, 5.986, 2.555], [6.939, 6.618, 4.865], [2.273, 6.923, 6.86], [8.982, 4.648, 5.942], [5.055, 9.076, 2.72], [0.814, 4.674, 5.829], [2.349, 9.154, 2.885], [8.178, 9.523, 4.124], [10.307, 3.588, 3.661], [8.564, 3.328, 1.335], [9.161, 4.502, 8.864], [4.126, 7.207, 10.244], [0.602, 2.511, 10.498], [7.607, 0.804, 1.342], [7.579, 1.988, 6.288], [7.46, 9.056, 1.812], [0.005, 9.852, 3.357], [0.524, 1.54, 5.292], [1.38, 5.301, 9.081], [4.444, 2.132, 7.138]], "Zr": [[4.146, 10.209, 4.18], [3.825, 2.476, 2.558], [2.742, 8.451, 0.975]]}}, "structure_relaxed_by_dft": {"cubic_cell_side_angstrom": 10.72, "positions_angstrom": {"Al": [[4.644, 3.653, 6.874], [3.627, 1.117, 8.305], [5.578, 7.527, 6.129], [10.369, 6.627, 1.268], [5.312, 6.443, 0.599], [7.716, 0.699, 10.122], [7.972, 8.554, 0.164], [7.295, 5.372, 6.355]], "Hf": [[8.942, 10.334, 2.532], [6.983, 2.388, 2.552], [2.583, 5.426, 5.051], [9.361, 2.611, 5.1], [10.461, 3.092, 1.597], [5.294, 8.754, 9.252], [3.274, 6.316, 8.391], [1.36, 0.625, 2.979], [10.191, 5.576, 4.243], [10.449, 0.2, 7.528], [2.284, 5.729, 1.839], [9.136, 8.187, 6.659], [5.631, 10.561, 1.404], [2.46, 9.371, 7.303], [7.208, 0.088, 5.297], [8.03, 6.056, 9.025], [8.45, 2.773, 8.051], [5.505, 5.013, 3.912], [0.922, 8.432, 4.635], [0.429, 7.693, 9.613], [5.387, 3.289, 9.727], [7.752, 5.325, 1.617], [2.121, 3.598, 9.739], [6.543, 8.136, 3.505], [0.256, 4.974, 7.454], [0.07, 0.396, 10.718], [1.656, 2.242, 6.038]], "N": [[0.423, 9.195, 6.57], [7.315, 7.064, 7.352], [9.896, 7.319, 5.121], [10.27, 1.083, 1.865], [1.936, 0.716, 7.509], [5.268, 3.022, 3.395], [4.143, 4.49, 8.504], [9.15, 6.932, 10.663], [1.182, 7.537, 0.866], [6.912, 9.84, 9.922], [5.728, 9.243, 5.31], [6.142, 6.372, 2.32], [10.212, 2.214, 6.948], [1.32, 6.425, 3.689]], "O": [[0.45, 4.996, 1.177], [8.584, 10.196, 6.754], [4.368, 9.553, 0.148], [4.336, 6.413, 5.187], [4.184, 10.19, 8.267], [6.996, 2.12, 9.379], [1.695, 10.495, 0.864], [7.437, 4.293, 3.344], [8.332, 1.293, 3.849], [7.094, 4.412, 8.113], [5.901, 4.394, 5.877], [0.062, 9.661, 9.189], [5.464, 2.118, 0.907], [3.446, 4.772, 3.236], [2.227, 8.162, 8.901], [9.256, 1.068, 9.244], [3.517, 2.103, 9.784], [9.414, 9.642, 0.638], [3.25, 3.602, 5.77], [1.708, 2.592, 2.41], [6.229, 4.856, 0.091], [6.693, 7.319, 10.322], [2.875, 8.895, 5.451], [2.784, 0.998, 4.684], [3.755, 6.961, 1.515], [9.941, 6.872, 8.075], [3.748, 0.606, 2.266], [3.266, 4.26, 0.638], [6.063, 0.447, 3.445], [1.553, 3.487, 7.836], [4.474, 7.761, 7.495], [9.237, 6.358, 2.58], [6.802, 6.599, 4.924], [1.898, 6.279, 6.779], [8.931, 4.652, 5.941], [4.852, 9.002, 2.654], [0.734, 4.322, 5.492], [2.319, 9.389, 3.188], [8.121, 9.346, 4.216], [9.944, 3.677, 3.441], [8.444, 3.432, 1.168], [9.497, 4.416, 8.77], [4.349, 6.993, 9.922], [0.649, 2.435, 10.479], [7.56, 0.802, 1.224], [7.664, 2.005, 6.241], [7.3, 9.007, 1.811], [10.655, 9.758, 3.48], [0.332, 1.503, 4.64], [1.416, 5.627, 9.263], [4.89, 2.08, 7.567]], "Zr": [[4.066, 10.181, 4.207], [3.784, 2.706, 2.133], [2.832, 8.83, 1.318]]}}, "run_times": ["melt and quench on the learned potential PET-MAD-S 1.6 (with VASP's single points, to correct its pressure), 6 runs (95 to 103 atoms): 6,579 to 9,034 s each on 4 vCPUs (AMD EPYC).", "r²SCAN+rVV10 relaxation in VASP, 6 runs (95 to 103 atoms): 317 to 3,274 s each on 16 vCPUs (AMD EPYC).", "r²SCAN response to a field in VASP, 4 runs (95 to 103 atoms): 909 to 2,006 s each on 16 vCPUs (AMD EPYC, Intel Xeon).", "r²SCAN+rVV10 force constants in VASP, 4 runs (95 to 103 atoms): 506 to 704 s each on 16 vCPUs (AMD EPYC, Intel Xeon).", "r²SCAN+rVV10 elastic constants in VASP, 6 runs (95 to 103 atoms): 811 to 3,468 s each on 16 vCPUs (AMD EPYC, Intel Xeon).", "HSE06 levels in VASP, 4 runs (95 to 103 atoms): 202 to 324 s each on 16 vCPUs (AMD EPYC, Intel Xeon).", "r²SCAN optical spectrum in VASP, 4 runs (95 to 103 atoms): 682 to 920 s each on 16 vCPUs (AMD EPYC)."]}